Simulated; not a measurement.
{"fragment": "AlI", "formula": "AlI", "face": "RhAl(110)", "about": "Part of a network of reactions for the thermal atomic layer deposition of RhAl on itself. The slab was cut from the crystal at rev-vdW-DF2's lattice (a = 2.990 Å), and is 6.4 Å thick, with its lowest 50% of atoms held and Al and Rh outermost. In rev-vdW-DF2 it had the lowest surface energy of 8 endings of 5 low-index faces that aren't polar, each in its smallest cell, at chemical potentials midway between those of the film's equilibria with its two neighbouring solids. In rev-vdW-DF2's tests of this slab with Cl, CO and an adatom, a finer k-mesh than the energies' moved an energy of adsorption by up to 0.04 eV (2.3%), a wider cell (where the site was the same) by 0.009 eV (0.5%), and more held layers by 0.06 eV (3.7%), where the percentages are of those energies' mean size.", "method": "Plane-wave PAW DFT. rev-vdW-DF2 made the structures and vibrations, from starts that learned potentials proposed, and r²SCAN+rVV10, optB88-vdW and RPBE are single points on those structures. optB88-vdW is close kin to rev-vdW-DF2, so their agreement shows little, and RPBE has no dispersion, so it binds large fragments too weakly. A star marks what is adsorbed. Each fragment is alone in its cell on a clean face, where a film that grows is crowded and rough. Energies are electronic, with no zero-point energy unless they say so. The slab is Al32Rh32, with its lowest 32 atoms held, in a cell of 1.01 nm² by 25 Å, with a dipole correction. Its k-mesh is 2×2 shifted for structures and 3×3 for energies, which are extrapolated from a Gaussian smearing of 0.2 eV. Each energy had a search for lower electronic states. rev-vdW-DF2's also tested for a magnet, and the other methods have spin only where it found one. Free molecules and solids were relaxed in rev-vdW-DF2 too, in cells and meshes of their own, and each method has one cutoff for them and the slab. Atoms count as bonded within 1.22 times the sum of their covalent radii plus 0.1 Å, and hollows of different stacking aren't told apart. Wavenumbers are with the slab held still, so by the reduced mass the stretch of a bond to one of its atoms is too low, by up to about half where that atom is much the lighter.", "search": "The learned potential PET-MAD relaxed 40 starts, which were made by docking it at random sites. It then tried 16 changes to the lowest. Another learned potential relaxed 48 more starts. DFT relaxed 2 of the proposed structures.", "known_errors": ["Against 9 binding energies of H, O and small molecules on Ru, Rh and Ir, derived from measurements, the mean absolute error was 0.33 eV (29% of the mean size) in rev-vdW-DF2, 0.49 (43%) in r²SCAN+rVV10, 0.33 (29%) in optB88-vdW and 0.29 (25%) in RPBE. In rev-vdW-DF2, all of them were too strong. RPBE's error is mostly that of NH₃ and two alkanes, which it binds too weakly or not at all. In rev-vdW-DF2, 7 differences between them of over 0.2 eV (0.61 on average) were 25% off, and 100% had the right sign. So rev-vdW-DF2 missed our pass mark (0.2 eV and 25%, with differences under 50% off and 85% right in sign). Trends between faces are barely tested. No measured case had a halogen, a precursor or a large ligand, or was on Mo or a compound.", "In all 26 whole reactions that were checked against tabulated enthalpies (of metal halides, carbonyls and RuO₄), all four methods put the way from the gaseous precursor to the film too far uphill, by a mean 1.6 to 1.9 eV a molecule (47% to 57% of the mean size). Their spread doesn't show this error, and how it's shared among the steps is unknown.", "A random 75 early fragments were searched again, about three times as hard and from another seed. In rev-vdW-DF2 that found a state over 0.1 eV lower (3% of a mean formation energy) in 6 of them, by at most 0.8 eV. The larger ones among them had had about 50 to 65 starts on PET-MAD, where later ones have 112."], "first_starts_that_became_something_else_on_PET-MAD": {"Al* + I*": 18}, "adsorption_energy_eV": {"reaction": "AlI(g) → AlI*", "rev-vdW-DF2": -3.1, "r²SCAN+rVV10": -3.62, "optB88-vdW": -3.04, "RPBE": -2.69, "range": "0.93 eV, 30% of their mean size (0.58 eV without RPBE)", "signs": "agree"}, "formation_energy_eV": {"reaction": "Al(solid) + HI(g) → AlI* + 0.5 H2(g)", "rev-vdW-DF2": -2.61, "r²SCAN+rVV10": -2.77, "optB88-vdW": -2.72, "RPBE": -2.29, "range": "0.48 eV, 18% of their mean size (0.16 eV without RPBE)", "signs": "agree"}, "desorption": {"about": "Whole, by detailed balance with an ideal gas, assuming that every collision sticks with no barrier, on 15 sites a nm². It may react sooner. The adsorbate's atoms vibrate harmonically on a rigid slab, with imaginary modes and those under 50 cm⁻¹ raised to that, which understates the entropy of what is loosely bound.", "°C": [200, 300, 400], "rev-vdW-DF2_zero_point_change_on_adsorbing_eV": 0.04, "free_energy_of_adsorption_at_10_Pa_eV": {"rev-vdW-DF2": [-1.86, -1.61, -1.36], "r²SCAN+rVV10": [-2.37, -2.13, -1.88], "optB88-vdW": [-1.79, -1.54, -1.3], "RPBE": [-1.44, -1.2, -0.95]}, "log10_rate_constant_per_s": {"rev-vdW-DF2": [-16.0, -10.4, -6.5], "r²SCAN+rVV10": [-21.5, -14.9, -10.3], "optB88-vdW": [-15.3, -9.8, -6.0], "RPBE": [-11.6, -6.7, -3.4], "range": [9.9, 8.2, 6.9], "range_without_RPBE": [6.2, 5.1, 4.3]}}, "in_rev-vdW-DF2": {"bonded": "Al to 2 Al and 2 Rh", "bonds_to_the_slab_Å": {"Al1–Rh(s)": [2.43, 2.44], "Al1–Al(s)": [2.88, 2.9]}, "own_bonds_Å": {"Al1–I2": 2.48}, "bader_charge_e": 0.91, "bader_charges_e": {"Al1": 1.6, "I2": -0.69}, "work_function_eV": {"clean": 5.05, "with_it": 5.2}, "d_band_centre_of_the_bonded_atoms_when_clean_eV": -1.61, "largest_move_of_a_slab_atom_Å": 0.1, "wavenumbers_cm-1": "15 22 101 158 168 444", "poses_and_their_eV_above_it_on_the_structures_mesh": [["Al to 2 Al and 2 Rh", 0.0], ["Al to 2 Al and 2 Rh; I to 1 Rh", 0.5]], "structure_Å": "Al1 0.00 0.00 1.83; I2 0.01 -0.02 4.31; Al(s) 1.79 -1.27 -0.06; Al(s) -1.78 1.26 -0.06; Rh(s) 0.85 1.20 -0.11; Rh(s) -0.84 -1.20 -0.11"}, "run_times": ["a search for a fragment's poses with the learned potential PET-MAD (66 atoms): 74 s on 16 vCPUs (AMD EPYC).", "relaxations with a learned potential, and not DFT (66 atoms): 4 s on one shared H100.", "rev-vdW-DF2 relaxation of a slab, 3 runs (64 to 66 atoms): 21 to 64 s each on 16 vCPUs (AMD EPYC, Intel Xeon).", "rev-vdW-DF2 single point on a slab, with a search for lower electronic states, 3 runs (64 to 66 atoms): 12 to 153 s each on 16 vCPUs (AMD EPYC).", "r²SCAN+rVV10 single point on a slab, with a search for lower electronic states, 2 runs (64 to 66 atoms): 72 to 132 s each on 16 vCPUs (AMD EPYC).", "optB88-vdW single point on a slab, with a search for lower electronic states, 2 runs (64 to 66 atoms): 21 to 91 s each on 16 vCPUs (AMD EPYC, Intel Xeon).", "RPBE single point on a slab, with a search for lower electronic states, 2 runs (64 to 66 atoms): 18 to 28 s each on 16 vCPUs (AMD EPYC).", "rev-vdW-DF2 force constants of an adsorbate by finite differences in the DFT code (66 atoms): 218 s on 16 vCPUs (AMD EPYC)."]}